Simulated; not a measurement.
{"formula": "KMgAs", "space_group": "P4/nmm", "property": "phonon spectrum", "method": {"name": "harmonic phonons by finite displacements in r²SCAN+rVV10", "program": "The DFT code for the forces and phonopy 4.13 for the interpolation, with our own scripts for the force constants and sums", "known_error": "In our tests of r²SCAN on insulators without moments, the highest optical frequency at Γ, without any longitudinal shift, was typically 1.3% from the measured one (91 crystals) and the entropy at 298 K 1.2% (62), with nine in ten within about 6 and 4%, but one soft polar mode was 30% too low."}, "notes": ["The force constants are from frozen waves at 7 distinct wavevectors, on a superlattice that is at least 12 Å across.", "The LO–TO splitting is from Born charges and ε∞ found by perturbation theory with r²SCAN.", "The optical frequencies at Γ are without the shift of the longitudinal modes.", "The sums over the modes are given whether or not the crystal survives to each temperature, and leave out anharmonicity and thermal expansion.", "An instability between the calculated wavevectors could be missed, as could a weak one to a uniform strain.", "The Debye temperature is that of a Debye spectrum with the same mean frequency, and can lie far from the usual one, which rests on the sound waves.", "The dispersion's lines are in the reciprocal axes of the conventional cell, and run from Γ up to the wave that doubles the primitive cell. A point with * is interpolated, which is least sure for the lowest branches, and can make a real mode imaginary. At ζ = 0 the longitudinal modes have their shift for that direction.", "The remaining notes are on the crystal's structure and ground state.", "The gap in r²SCAN+rVV10 is typically 20 to 30% too narrow, by our tests."], "values": {"has_imaginary_modes": false, "highest_frequency_cm-1": 329, "optical_frequencies_at_gamma_cm-1": [104, 104, 106, 106, 129, 134, 134, 134, 155, 213, 227, 227, 280, 280, 303], "highest_longitudinal_frequency_at_gamma_cm-1": 309, "frequencies_at_zone_boundary_cm-1": {"Z": [33, 33, 71, 84, 84, 111, 120, 120, 133, 133, 140, 174, 213, 227, 227, 279, 279, 309], "R": [85, 85, 97, 97, 97, 97, 109, 109, 144, 144, 164, 164, 232, 232, 255, 255, 287, 287], "M": [88, 88, 120, 120, 121, 121, 130, 130, 130, 130, 164, 164, 193, 193, 225, 225, 329, 329], "A": [95, 95, 103, 103, 117, 117, 129, 129, 145, 145, 163, 163, 193, 193, 225, 225, 325, 325], "X": [95, 95, 97, 97, 108, 108, 109, 109, 131, 131, 162, 162, 233, 233, 255, 255, 284, 284]}, "dispersion_cm-1": {"(ζ, 0, 0)": {"ζ = 0": [0, 0, 0, 104, 104, 106, 116, 129, 134, 134, 134, 155, 213, 227, 278, 280, 280, 303], "ζ = 1/8*": [21, 30, 45, 104, 105, 106, 112, 131, 133, 138, 139, 154, 213, 229, 274, 278, 278, 301], "ζ = 1/4*": [47, 57, 83, 103, 104, 105, 105, 129, 135, 138, 149, 156, 216, 235, 260, 274, 277, 297], "ζ = 3/8*": [75, 80, 100, 102, 104, 106, 110, 120, 129, 136, 158, 161, 223, 244, 245, 266, 279, 291], "ζ = 1/2": [95, 95, 97, 97, 108, 108, 109, 109, 131, 131, 162, 162, 233, 233, 255, 255, 284, 284]}, "(ζ, ζ, 0)": {"ζ = 0": [0, 0, 0, 104, 104, 106, 116, 129, 134, 134, 134, 155, 213, 227, 278, 280, 280, 303], "ζ = 1/8*": [30, 42, 62, 102, 106, 109, 110, 132, 137, 138, 140, 154, 212, 224, 269, 274, 283, 302], "ζ = 1/4*": [64, 74, 97, 105, 107, 111, 119, 130, 138, 144, 148, 157, 207, 222, 242, 250, 298, 311], "ζ = 3/8*": [87, 87, 103, 114, 114, 125, 127, 129, 134, 140, 157, 160, 198, 210, 223, 230, 319, 324], "ζ = 1/2": [88, 88, 120, 120, 121, 121, 130, 130, 130, 130, 164, 164, 193, 193, 225, 225, 329, 329]}, "(0, 0, ζ)": {"ζ = 0": [0, 0, 0, 104, 104, 106, 106, 134, 134, 134, 155, 163, 213, 227, 227, 280, 280, 309], "ζ = 1/8*": [11, 11, 22, 99, 99, 111, 111, 133, 134, 134, 150, 167, 213, 227, 227, 280, 280, 309], "ζ = 1/4*": [21, 21, 43, 92, 92, 116, 116, 128, 134, 134, 143, 171, 213, 227, 227, 280, 280, 309], "ζ = 3/8*": [30, 30, 62, 86, 86, 118, 119, 119, 133, 133, 140, 173, 213, 227, 227, 279, 279, 309], "ζ = 1/2": [33, 33, 71, 84, 84, 111, 120, 120, 133, 133, 140, 174, 213, 227, 227, 279, 279, 309]}}, "density_of_states": {"bin_width_cm-1": 20, "percent_of_modes": [0, 1, 2, 4, 13, 19, 13, 11, 4, 1, 5, 9, 4, 5, 3, 5, 1]}, "mean_frequency_cm-1": 162, "mean_frequency_by_element_cm-1": {"K": 112, "Mg": 238, "As": 136}, "debye_temperature_of_the_mean_frequency_K": 311, "widest_gap_cm-1": 19, "branch_groups": [{"branches": 12, "range_cm-1": [0, 174], "kinetic_energy_percent": {"K": 49, "As": 45}}, {"branches": 6, "range_cm-1": [193, 329], "kinetic_energy_percent": {"Mg": 89}}], "zero_point_energy_meV_per_atom": 30.2, "vibrational_free_energy_meV_per_atom": {"50 K": 30, "100 K": 26, "200 K": 6, "298 K": -25, "600 K": -162, "1000 K": -403}, "vibrational_entropy_J_per_K_mol_atoms": {"50 K": 3.5, "100 K": 11.8, "200 K": 25.3, "298 K": 34.4, "600 K": 51.3, "1000 K": 63.9}, "isochoric_heat_capacity_J_per_K_mol_atoms": {"50 K": 7.7, "100 K": 16.2, "200 K": 22.0, "298 K": 23.5, "600 K": 24.6, "1000 K": 24.8}, "isochoric_specific_heat_at_298_K_J_per_g_K": 0.51, "mean_on_site_force_constant_N_per_m": {"K": 31, "Mg": 87, "As": 92}, "rms_displacement_along_one_axis_at_298_K_Å": {"K": 0.138, "Mg": 0.104, "As": 0.099}, "rms_displacement_along_one_axis_at_0_K_Å": {"K": 0.064, "Mg": 0.058, "As": 0.044}, "rms_displacement_by_axis_at_298_K_Å": {"K": {"c": 0.131, "perpendicular to c": 0.141}, "Mg": {"c": 0.116, "perpendicular to c": 0.098}, "As": {"c": 0.106, "perpendicular to c": 0.095}}}, "structure": {"origin_choice": 2, "cell": {"a": 4.531, "c": 7.699}, "sites": [["K", "2c", 0.25, 0.25, 0.3595], ["Mg", "2a", 0.75, 0.25, 0], ["As", "2c", 0.25, 0.25, 0.8081]], "relaxed_in": "r²SCAN+rVV10", "starting_structure": "a calculated one from the Materials Project"}, "ground_state": {"method": "r²SCAN+rVV10", "program": "dft", "energy_above_hull_meV_per_atom": 0, "magnetic_order": "none"}, "notes_on_the_results": {"notes": ["The zone's boundary is listed only where a wave doubles the cell. The softest mode there has 63% of its kinetic energy on As, 20% on Mg and 16% on K, and moves the atoms mostly perpendicular to c."]}, "run_times": {"this_property": ["r²SCAN+rVV10 single point, 7 runs (6 atoms, 144 k-points): 9 to 23 s each on 4 vCPUs (AMD EPYC), summing to 2.3 min.", "r²SCAN+rVV10 single point, 19 runs: from 12 s (12 atoms, 72 k-points) to 26 s (24 atoms, 36 k-points) on 16 vCPUs (AMD EPYC), summing to 5.2 min.", "r²SCAN DFPT permittivity and Born charges with their ground state (6 atoms, 100 k-points, further k-points of its own for the field's response): 43 s on 4 vCPUs (AMD EPYC).", "phonopy, phonon spectrum and thermal properties from given force constants (6 atoms): 2 s on 4 vCPUs (AMD EPYC).", "phonopy, phonon density of states from given force constants (6 atoms): 2 s on 4 vCPUs (AMD EPYC).", "phonopy, phonon dispersion from given force constants (6 atoms): 2 s on 4 vCPUs (AMD EPYC).", "Together these used 96 vCPU-minutes."]}}